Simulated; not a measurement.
{"formula": "CaPbO3", "space_group": "Pnma", "property": "elastic stiffness", "method": {"name": "r²SCAN, from the stresses under strains of about 1% with the atoms relaxed, at 0 K", "program": "dft", "known_error": "In our tests of r²SCAN on semiconductors and insulators without moments, the bulk modulus was typically 6% from the measured one (167 crystals), and the shear modulus 4%, mostly too high (57)."}, "notes": ["The constants are the independent ones, in Voigt's notation, with x along a and y in the plane of a and b.", "The first three moduli are a polycrystal's, as Hill's means of Reuss's and Voigt's bounds, and they give the sound speeds and the Debye temperature. The hydrostatic bulk modulus is a single crystal's, in the limit of zero pressure. The minimum conductivity is Cahill's estimate of what vibrations alone would carry in the same solid fully disordered, at high temperature, and isn't the crystal's.", "An elastically stable crystal can still have unstable vibrations.", "The values leave out spin–orbit coupling.", "The remaining notes are on the crystal's structure and ground state.", "A real form can lie above another if it is made at high pressure or temperature. DFT can also misrank two forms, as r²SCAN puts rutile above anatase, and hcp Co above bcc.", "The gap in r²SCAN is typically 20 to 30% too narrow, by our tests."], "values": {"bulk_modulus_GPa": 130, "shear_modulus_GPa": 57.7, "young_modulus_GPa": 151, "poisson_ratio": 0.31, "elastically_stable": true, "elastic_constants_GPa": {"C11": 246, "C12": 86.2, "C13": 100, "C22": 195, "C23": 81.8, "C33": 199, "C44": 41.6, "C55": 62.2, "C66": 65.4}, "density_g_per_cm3": 7.17, "hydrostatic_bulk_modulus_GPa": 129, "bulk_modulus_bounds_GPa": [129, 131], "shear_modulus_bounds_GPa": [56.8, 58.7], "universal_anisotropy_index": 0.18, "bulk_over_shear_modulus": 2.25, "young_moduli_along_x_y_z_GPa": [183, 152, 145], "linear_compressibilities_along_x_y_z_per_TPa": [1.82, 3.13, 2.82], "longitudinal_sound_speed_km_per_s": 5.37, "transverse_sound_speed_km_per_s": 2.84, "mean_sound_speed_km_per_s": 3.17, "debye_temperature_K": 395, "minimum_lattice_thermal_conductivity_W_per_m_K": 1.1}, "structure": {"cell": {"a": 5.91, "b": 8.172, "c": 5.664}, "sites": [["Ca", "4c", 0.0607, 0.25, 0.4819], ["Pb", "4a", 0, 0, 0], ["O", "4c", 0.4406, 0.25, 0.6267], ["O", "8d", 0.1953, 0.5666, 0.6904]], "relaxed_in": "r²SCAN", "starting_structure": "a calculated one from the Materials Project"}, "ground_state": {"method": "r²SCAN", "program": "dft", "energy_above_hull_meV_per_atom": 17, "magnetic_order": "none"}, "notes_on_the_results": {"notes": ["The remaining notes are on the crystal's structure and ground state.", "The crystal lies 17 meV per atom above another structure of this formula, one from OQMD in space group R-3."]}, "run_times": {"this_property": ["r²SCAN relaxation in a fixed cell for the elastic constants, 6 runs (20 atoms, 72 k-points): from 15 s (1 step) to 56 s (4 steps) on 4 vCPUs, summing to 3.3 min.", "r²SCAN relaxation in a fixed cell for the elastic constants (20 atoms, 72 k-points, 4 steps): 10 s on 16 vCPUs (AMD EPYC).", "Together these used 16 vCPU-minutes."]}}